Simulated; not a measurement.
{"formula": "AlN", "space_group": "Fm-3m", "property": "infrared spectrum", "method": {"name": "r²SCAN, from the harmonic vibrations at Γ and the Born charges", "program": "dft", "known_error": "In our tests of r²SCAN on 200 measured infrared and Raman lines of 41 crystals, half of the frequencies were within 1.6% and nine in ten within 7%, soft ones worst, but no intensity was compared with a measurement."}, "notes": ["By symmetry, the optical modes are T1u, seen in infrared spectra alone.", "The lines are at their harmonic, transverse frequencies. Stability away from Γ wasn't calculated. Intensities are areas, averaged over directions and for a mole of the formula as it's written. A relative one has the largest as 100. Only the main shares of the kinetic energy are given.", "The remaining notes are on the crystal's structure and ground state.", "A real form can lie above another if it is made at high pressure or temperature. DFT can also misrank two forms, as r²SCAN puts rutile above anatase, and hcp Co above bcc.", "The gap in r²SCAN is typically 20 to 30% too narrow, by our tests."], "caution": "The crystal's structure or ground state is in some doubt; see the notes after the results.", "values": {"infrared_active_lines": 1, "strongest_line_cm-1": 466, "its_intensity_km_per_mol": 2793, "total_intensity_km_per_mol": 2793, "highest_polar_longitudinal_frequency_cm-1": 904, "lines": [{"frequency_cm-1": 466, "symmetry": "T1u", "relative_intensity": 100, "raman_active": false, "kinetic_energy": "N 66%, Al 34%"}]}, "measured": ["Measured on AlN (hexagonal, P63mc): zone-centre LO phonon 912 cm⁻¹ (single crystal, E1, infrared spectroscopy).", "Measured on AlN (P63mc): zone-centre LO phonon 893 cm⁻¹ (single crystal, 298 K, A1, Raman spectroscopy).", "Measured on AlN (wurtzite, P63mc): zone-centre LO phonon 910 cm⁻¹ (polar optical phonon)."], "structure": {"cell": {"a": 4.038}, "sites": [["Al", "4a", 0, 0, 0], ["N", "4b", 0.5, 0.5, 0.5]], "relaxed_in": "r²SCAN", "starting_structure": "a calculated one from the Materials Project"}, "ground_state": {"method": "r²SCAN", "program": "dft", "energy_above_hull_meV_per_atom": 169, "magnetic_order": "none"}, "notes_on_the_results": {"notes": ["The Born charges, as means over directions and each element's atoms, are 2.97 for Al and −2.97 for N. A flat surface's strongest phonon polariton, at which the permittivity is −1, lies at 845 cm⁻¹.", "The remaining notes are on the crystal's structure and ground state.", "The crystal lies 169 meV per atom above another structure of this formula, a measured one (COD 9008860) in space group P6_3mc."]}, "run_times": {"this_property": ["r²SCAN DFPT Γ-point phonons, permittivity and Born charges with their ground state (2 atoms, 8×8×8 k-mesh, further k-points of its own for the field's response): 5 s on 4 vCPUs (AMD EPYC)."]}}